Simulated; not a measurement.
{"formula": "CsSrNbSe4", "space_group": "P2_1/m", "property": "orbital make-up of the electronic states", "method": {"name": "r²SCAN+rVV10, with Löwdin's projections of the states", "program": "our DFT code", "known_error": "In our tests on 61 crystals, our DFT code and VASP agreed within 0.05 eV on a centre and 1 point on a share nine times in ten, but another choice of orbitals often changes a share by 10 to 60% of itself, and typically moves a centre by 0.1 eV, or by 0.3 for an early metal's d and 0.7 for a metal's p."}, "notes": ["Our DFT code projects the states on free atoms' orbitals, made orthogonal by Löwdin's method, and our own script averages over energy, so counts and shares are approximate.", "A shell's centre is the mean energy of the middle 80% of its filled states, over all its element's atoms, and its marks are the means around their 10% and 90% points. Its count includes its share of the bonds, so a formally empty shell has one too.", "Energies are from the valence-band top, and states are counted down to −17 eV. A shell may have gaps between its marks, so its centre is a mean and needn't be a level. Weight in a distant band can pull a mark far out, and the centre too.", "The shares of the highest filled and the lowest empty state are means over any states that are degenerate with them. Those within 0.3 eV can differ, since a flatter band nearby can outweigh that state.", "The rest of the states lies in shells that aren't named, such as most elements' outer s, or in no orbital, as between the atoms. Most metals' empty p shells aren't projected on, so their neighbours' counts and shares take in part of that weight.", "The empty d shell of Sr is projected on for the shares, and not for the counts.", "The empty d shell of Cs isn't projected on, so the other atoms' shares take in part of that weight.", "The d shell of Sr is wide enough to take in part of the neighbours' states, so its weight in the filled states can be too high.", "These states are calculated without spin–orbit coupling, which would split Cs 5p and Se 4p.", "The remaining notes are on the crystal's structure and ground state.", "The gap in r²SCAN+rVV10 is typically 20 to 30% too narrow, by our tests."], "values": {"filled_shells": {"Cs 5p": {"electrons_per_atom": 6.0, "centre_eV": -7.64, "lower_mark_eV": -7.7, "upper_mark_eV": -7.6}, "Nb 4d": {"electrons_per_atom": 4.0, "centre_eV": null, "lower_mark_eV": null, "upper_mark_eV": -1.5}, "Se 4p": {"electrons_per_atom": 4.8, "centre_eV": -1.6, "lower_mark_eV": -2.8, "upper_mark_eV": -0.5}}, "shares_within_0.3_eV_of_the_valence_band_top_percent": {"Se 4p": 94, "Sr 4d": 3, "Nb 4d": 1, "the rest": 2}, "shares_within_0.3_eV_of_the_conduction_band_bottom_percent": {"Nb 4d": 63, "Se 4p": 22, "Sr 4d": 6, "the rest": 9}, "shares_of_the_highest_filled_state_percent": {"Se 4p": 96, "Sr 4d": 2, "Nb 4d": 1, "the rest": 2}, "shares_of_the_lowest_empty_state_percent": {"Nb 4d": 67, "Se 4p": 18, "Sr 4d": 5, "the rest": 10}}, "structure": {"cell": {"a": 7.09, "b": 7.216, "c": 9.826, "beta": 108.8}, "sites": [["Cs", "2e", 0.2236, 0.25, 0.4326], ["Sr", "2e", 0.2712, 0.25, 0.9549], ["Nb", "2e", 0.7038, 0.25, 0.8196], ["Se", "2e", 0.9026, 0.25, 0.0672], ["Se", "2e", 0.9061, 0.25, 0.6656], ["Se", "4f", 0.4815, 0.5104, 0.7757]], "relaxed_in": "r²SCAN+rVV10", "starting_structure": "a calculated one from the Alexandria database"}, "ground_state": {"method": "r²SCAN+rVV10", "program": "our DFT code", "energy_above_hull_meV_per_atom": 20, "magnetic_order": "none"}, "notes_on_the_results": {"notes": ["Part of Nb 4d lies far down, among the s bands, which pull its lower mark down to −7.0 eV, and can pull its centre too, which comes out at −2.28 eV, so neither is given as a value.", "The highest energy at which Cs 5p holds most of the states is −7.55 eV, and the next band begins 4.35 eV above that."]}, "run_times": {"this_property": ["Our DFT code, r²SCAN+rVV10 single point with density of states, 2 runs (14 atoms, 48 k-points, 432-point k-mesh for the density of states): 35 to 81 s each on 16 vCPUs.", "Of these, the runs added for the analysis of the shells (methods run: r²SCAN+rVV10) used 9.3 vCPU-minutes.", "Of these, the runs added for the analysis of the band edges (methods run: r²SCAN+rVV10) used 22 vCPU-minutes.", "A calculation may also rest on runs that weren't added for it."]}}